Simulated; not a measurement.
{"formula": "TlAgSe2", "space_group": "P6_3/mcm", "property": "relaxed structure and ground state", "method": {"name": "RPBE", "program": "dft", "in_general": "The crystal is relaxed with density functional theory in a plane-wave PAW code, using RPBE, a GGA functional, with spin. DFT starts from a learned potential's guess (PET-MAD or PET-OMat) where that lies near the starting structure, and from the starting structure too where the guess goes far. A few collinear magnetic orders are tried wherever a moment survives, and the relaxation keeps the starting symmetry unless such an order lowers it. All this is at 0 K, for perfectly ordered crystals, without zero-point energy, spin–orbit coupling, a Hubbard U or long-range dispersion forces."}, "caution": "Some of these results are doubtful; see the notes after them.", "values": {"volume_Å3_per_atom": 35.22, "density_g_per_cm3": 5.54, "formation_energy_eV_per_atom": 0.046, "band_gap_eV": 0.0, "magnetic_order": "none"}, "structure": {"cell": {"a": 12.552, "c": 6.196}, "sites": [["Tl", "2a", 0, 0, 0.25], ["Tl", "4c", "1/3", "2/3", 0.25], ["Ag", "6g", 0.2838, 0, 0.25], ["Se", "12i", 0.1947, 0.3894, 0]], "relaxed_in": "RPBE", "starting_structure": "a measured one from the Crystallography Open Database", "before_relaxation": {"space_group": "P-31m", "cell": {"a": 9.7, "c": 8.25}, "sites": [["Tl", "2e", 0, 0, 0.242], ["Tl", "4h", "1/3", "2/3", 0.242], ["Ag", "6k", 0.35, 0, 0.242], ["Se", "6i", 0.142, 0.858, 0], ["Se", "6j", 0.142, 0.858, 0.5]]}}, "measured": ["The calculation began from the structure of COD 1509541 (Kristallografiya 10 199 1965)."], "notes_on_the_results": {"notes": ["Relaxed TlAgSe₂: space group P6_3/mcm, 24 atoms in the primitive cell, 35.22 Å³ per atom, 5.54 g/cm³", "The crystal began in space group P-31m with 24 atoms in the primitive cell, and ended within 0.03 Å of this higher symmetry.", "Neighbours: Tl1 has 2 Tl at 3.10 Å (180° apart) and 3 Ag at 3.56 Å. Tl2 has 2 Tl at 3.10 Å and 6 Se at 3.39 Å. Ag has 4 Se at 2.62 Å and 1 Tl at 3.56 Å [AgSe₄ square, angles 72 to 107°]. Se has 2 Ag at 2.62 Å (128° apart), 2 Se at 3.10 Å and 2 Tl at 3.39 Å.", "DFT ends in this structure both from the starting structure and from a learned potential's guess.", "Formation energy: 0.046 eV per atom, from hcp Tl (space group P6_3/mmc), fcc Ag (space group Fm-3m) and trigonal Se (space group P3_121).", "Magnetism: no moments. No lower state came from starting with parallel spins.", "Band gap (RPBE): none, so it is a metal. The density of states at the Fermi level, averaged over about 0.1 eV, is 0.61 per eV per atom."], "on_the_method": {"caveats": ["This structure dates from 1965 and is probably wrong: it has flat rings of six Se, and most of its Tl has no bond to Se."]}}, "run_times": {"this_calculation": ["The learned potential PET-MAD, first guess at the structure, which DFT may not use (24 atoms): 13 s on 4 vCPUs (AMD EPYC).", "RPBE single point, 5 runs (24 atoms): from 37 s (54 k-points, light settings) to 73 s (54 k-points, spin-polarised, light settings) on 4 vCPUs (Intel Xeon), summing to 5.0 min.", "RPBE relaxation, 7 runs (24 atoms): from 15 s (24 k-points, 7 steps) to 37 s (80 k-points, 14 steps) on 16 vCPUs (AMD EPYC), summing to 2.9 min.", "RPBE single point with band energies (24 atoms, 112 k-points, bands at 58 k-points): 27 s on 16 vCPUs (AMD EPYC).", "Together these used 74 vCPU-minutes."]}}